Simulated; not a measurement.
{"formula": "Li2MgSi", "space_group": "P-43m", "property": "point defect", "of": {"defect": "Li on Mg's site", "site": ["Mg", "3c", 0, 0.5, 0.5]}, "method": {"name": "HSE06 supercell at one k-point, with the atoms held where r²SCAN left them after a search in PBEsol, and corrected for its size", "program": "VASP 6.6.1, with our DFT code for the band gap and the permittivities, and pydefect 0.10.1 for the correction"}, "notes": ["Only the nearest neighbours are listed, so longer bonds may be left out.", "A shallow level's depth isn't the hybrid's own, since the model takes its mass and permittivity from the study in r²SCAN.", "The remaining notes are on the crystal's structure and ground state.", "A real form can lie above another if it is made at high pressure or temperature. DFT can also misrank two forms, as r²SCAN puts rutile above anatase, and hcp Co above bcc."], "caution": "Some of these results are doubtful; see the notes after them.", "structure": {"cell": {"a": 6.348}, "sites": [["Li", "1a", 0, 0, 0], ["Li", "3d", 0.5, 0, 0], ["Li", "4e", 0.227, 0.227, 0.227], ["Mg", "1b", 0.5, 0.5, 0.5], ["Mg", "3c", 0, 0.5, 0.5], ["Si", "4e", 0.7526, 0.7526, 0.7526]], "relaxed_in": "r²SCAN", "starting_structure": "a calculated one from the Materials Project"}, "values": {"host_band_gap_eV": 0.49, "stable_charges": [0, -1], "transition_levels": [{"charges": "0/-1", "above_valence_band_eV": 0.0, "below_conduction_band_eV": 0.49, "kind": "shallow acceptor"}]}, "ground_state": {"method": "r²SCAN", "program": "our DFT code", "energy_above_hull_meV_per_atom": 7, "magnetic_order": "none"}, "notes_on_the_results": {"notes": ["Charges from +1 to −1 were calculated, in a supercell of 64 atoms whose images lie 11.0 Å apart. There, at one mean-value k-point, away from Γ, VASP relaxed nine defect structures with PBEsol, and then, with r²SCAN, the best at each charge that the defect held. A relaxation stops, often at its first step in the second functional, once it is predicted to gain under 4 meV more in the first or 8 meV in the second, and that gain is counted. One that runs out of steps may have up to 50 meV left. The size correction (after Kumagai and Oba) uses a static permittivity of 25, from our DFT code's perturbation theory with r²SCAN. That functional gives this crystal a direct gap of only 0.46 eV, so the permittivity is a rough one, from a coarse k-mesh that avoids the points of high symmetry. Of two sites it is on the one that is lowest at a charge of −1, by 0.09 eV in PBEsol. Its other charges were started only there, and on another site its levels may differ.", "VASP then ran HSE06 on two of the defect's structures and on the perfect cell, with the atoms held. Those are the states that were stable in r²SCAN or might become so, and the hybrid hasn't tested any other charge. The valence-band top is the perfect cell's highest level, moved by r²SCAN's step from its k-point to the true top, and the gap of 0.5 eV is HSE06's by our DFT code.", "As the Fermi level rises through the gap, the defect's charge goes from 0 to −1. (0/−1) is shallow: no deeper state of its hole was found, and a hydrogen-like model with a calculated band mass of 0.27 free-electron masses binds it by under 0.01 eV. No positive state was found to be stable in the gap.", "Counting from the valence-band top, the study from r²SCAN's energies, in the same gap, has (0/−1) shallow, under 0.01 eV from the valence-band top by a hydrogen-like model.", "At a charge of −1, it has 8 Li at 2.62 to 3.20 Å, 4 Si at 2.75 Å and 2 Mg at 3.17 Å, where Mg had 4 Si at 2.76 Å, 8 Li at 2.84 to 3.17 Å and 2 Mg at 3.17 Å.", "In HSE06 some of the charge is in a band at a charge of 0, so that state is left out.", "These further numbers aren't settled. A state at a charge of 0 isn't counted, since some of the charge is in a band. If it is counted, then by HSE06's own states, at 0 and −1, (0/−1) lies 0.29 eV inside the valence band. The energy of so spread a hole depends on the cell. At its one k-point, the perfect crystal's highest filled level lies 0.56 eV below the valence-band top, and the hole gains up to 0.13 eV by exchange with itself.", "The remaining notes are on the crystal's structure and ground state.", "The crystal lies 7 meV per atom above another structure of this formula, one from our own calculations in space group P6_3mc.", "In r²SCAN, a gap as narrow as this crystal's is often half the real one, or less."], "on_the_method": {"known_error": "This sort of defect wasn't checked systematically, but donors' levels deeper than 0.1 eV were 0.3 eV from measured ones on average, and anion vacancies' 0.5 eV."}}, "run_times": {"this_property": ["Our DFT code, r²SCAN single point (16 atoms, 54 k-points): 8 s on 4 vCPUs (AMD EPYC).", "Our DFT code, HSE06 single point with band energies (16 atoms, 54 k-points, bands at 2 k-points): 37 s on 16 vCPUs (AMD EPYC).", "Our DFT code, r²SCAN single point with band energies (16 atoms, 5×5×5 k-mesh, bands at 4 k-points): 8 s on 4 vCPUs (AMD EPYC).", "Our DFT code, r²SCAN DFPT permittivity and Born charges with their ground state (16 atoms, 32 k-points): 2.0 min on 4 vCPUs (AMD EPYC).", "Our DFT code, r²SCAN DFPT Γ-point phonons with their ground state (16 atoms, 32 k-points): 2.8 min on 16 vCPUs (AMD EPYC).", "pydefect, finite-size charge corrections, 9 runs: 2 to 3 s each on 4 vCPUs (AMD EPYC), summing to 21 s.", "Its runs, timed or not, include those on the perfect crystal, and the semilocal search for the defect's structures."]}}